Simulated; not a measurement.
{"film": "amorphous In–Ga–Zn oxide (In:Ga:Zn = 3:1:2)", "defect": "an added water molecule", "series": "Water molecules in amorphous In–Ga–Zn oxide (In:Ga:Zn = 3:1:2), from site to site", "method": "Plane-wave PAW DFT in our DFT code, at the one k-point (¼, ¼, ¼) and at the film's own fixed lattice. r²SCAN found the structures, with the middle of a smooth cutoff at 330 eV in the searches and then at 540 eV. HSE06, DD-PBE0 and HISS are single points at those structures, at 510 eV. DD-PBE0 has 1/ε∞ = 0.26 of exact exchange, by the film's calculated ε∞, and HISS is a double range-separated hybrid. An even number of electrons was relaxed without spin, and then tested for a lower magnetic state in r²SCAN, but not in the hybrids. \"HSE06, relaxed\" is no single point, but has each structure converged again in HSE06. At each charge DFT relaxed starting structures about the site. Where a first round of those gave a form of the wanted sort, with an even number of electrons, a learned potential proposed more. The lowest form of that sort was taken, which needn't be the lowest in the cell. Where hops were searched, it then settled, step by step, into any lower minimum that it reaches with its charge kept, either over less than 0.2 eV or, if that minimum is no hop away, by a way no higher than its lowest hop. The film wasn't annealed about it. Only the neutral molecule was searched, whole or split into two hydroxyls. For those, each H in turn was also tried on every O within 6 Å of the chosen one, so they needn't be neighbours. The first starts lay within about 3.5 Å of the chosen O, and were followed wherever they relaxed to. No dispersion correction was added, which would lower a molecule's energy in the film. Its turning and rattling are treated as harmonic vibrations, which is crude in a wide void. A formation energy counts from the free molecule at rest. The edges are from a 2×2×2 mesh through Γ. Electrons that spread over more than a quarter of the atoms are the band's, and give no value. Atoms' charges and spins, lengths and harmonic wavenumbers are r²SCAN's, the last with all but the defect's own atoms held. A free energy adds the ideal gases, those atoms' modes and an O₂'s spin states, less the chosen O's three modes for each O of the film that those atoms include or replace, and no other change in the film's vibrations or edges. To see whether the glass itself had relaxed, each of r²SCAN's forms was undone and relaxed, which can miss a gain. A form one hop away wasn't, and may include one. It's the end of a hop that was recorded, and others may end lower. In, Ga and Zn count as bonded to O, F or N within 2.65, 2.35 and 2.5 Å, and to Cl within 0.35 more. Two anions are bonded within 2.1 Å, or 2.3 with Cl. A metal's count of O leaves out an added O₂. Its bond to O is broken or made if it passes that length by 0.15 Å on both sides. Coordinates are in Å from the middle of the defect's anions, or from the O that has most of a lone hole, as are a form's distances to the chosen site and to other forms. The film's change leaves out any atom that is added or taken out, with its bonds.", "film's_making": "The film is modelled by 7 cubic, periodic and stoichiometric cells of 168 atoms, with no surface and no hydrogen of their own. A learned potential cooled each from a melt, at 10 K/ps from 1,900 to 700 K, at no pressure. 1 more of this film's cells was dropped for beginning to crystallise. r²SCAN relaxed the cells to zero pressure, though a cube keeps a shear stress of about 1 GPa, and aged them: it put a vacancy (neutral, and +2) or a proton at each O, or a hydride beside each metal atom, relaxed, undid that and relaxed again, and kept any form that was over 0.04 eV lower with no O–O or metal–metal bond. A wider search can still find lower ones. A sputtered or ALD film isn't made so, and its structure may differ.", "known_errors": "At 30 sites of ten such defects in three compositions, r²SCAN's search was repeated with up to twice the starts and other random shakes. Of their 55 forms, 51 kept their energy within 0.05 eV. The other four differed by 0.3 to 0.5 eV (20 to 35% of r²SCAN's mean gap), two each way, so a search can miss a lower form. In cells four times as large, relaxed again in r²SCAN at the lower cutoff and with no new search, 55 formation energies moved by 0.13 eV, and 39 levels by 0.12 (root mean squares; both about 9% of that gap). Those of charged added O, of two holes and of two trapped electrons moved by up to 0.5. At the same structures, 16 r²SCAN levels differed in VASP by 0.04 eV, and 47 formation energies by 0.08 (root mean squares; 3 and 6% of that gap).", "lab_check": "No energy or level of this defect in an amorphous film was compared with a measurement, so those and their trends with composition are unchecked. In crystals, the enthalpies of making Zn(OH)₂, GaOOH and In(OH)₃ from their metals' oxides and water vapour were compared with measured ones, at 298 K and with r²SCAN's harmonic modes. HSE06's were 20% off (0.14 eV for each H₂O; a root mean square), within our bar of 0.2 eV, DD-PBE0's 19%, HISS's 18% and r²SCAN's 6%. HSE06's changes between metals were off by 97% of the measured changes (0.2 eV), which misses our bar of 50%, mostly as it binds GaOOH's water too weakly. The other hybrids' were about as far off, and r²SCAN's by 25%.", "cell": {"atoms": "In36 Ga12 Zn24 O96", "side_Å": 13.01, "film's_density_g/cm³": 6.19}, "site": "cell 5, site 86, an O that was chosen beside its cell's widest void", "cell's_gap_eV": {"r²SCAN": 1.22, "HSE06": 2.31, "DD-PBE0": 3.1, "HISS": 3.22, "HSE06, relaxed": 2.38}, "charges": [{"charge": "0", "starting_structures": "169", "it_is": "two hydroxyls", "its_anions": [{"atom": "O", "its_metals_(and_how_many_O_each_has)": "Ga at 2.10 Å (5 O), In at 2.31 Å (6 O), In at 2.42 Å (6 O)", "Bader_charge_e": -1.27}, {"atom": "O", "its_metals_(and_how_many_O_each_has)": "Ga at 1.93 Å (4 O), In at 2.12 Å (6 O), Zn at 2.40 Å (5 O)", "Bader_charge_e": -1.31}], "hydrogen": [{"nearest_O_Å": 0.973, "next_O_Å": 2.16, "between_those_O_Å": 2.84, "nearest_O's_metals": "Ga at 2.10 Å (5 O), In at 2.31 Å (6 O), In at 2.42 Å (6 O)", "other_H_Å": 8.085, "Bader_charge_e": 0.56}, {"nearest_O_Å": 1.037, "next_O_Å": 1.44, "between_those_O_Å": 2.47, "nearest_O's_metals": "Ga at 1.93 Å (4 O), In at 2.12 Å (6 O), Zn at 2.40 Å (5 O)", "other_H_Å": 8.085, "Bader_charge_e": 0.64}], "from_the_chosen_site_Å": 3.82, "film's_change": {"furthest_move": "O by 0.98 Å", "move_over_0.5_Å": "7 O, 1 Zn and 1 In", "bonds_broken": "1 In–O and 4 Zn–O", "bonds_made": "4 In–O and 4 Zn–O"}, "its_own_atoms'_wavenumbers_cm⁻¹": [3601, 2334, 1315, 1206, 939, 764, 516, 432, 388, 320, 269, 260], "formation_energy_eV": {"r²SCAN": -1.32, "HSE06": -0.86, "DD-PBE0": -0.89, "HISS": -0.95, "HSE06, relaxed": -0.87}, "to_add_for_a_free_energy_eV": {"against": "0.01 bar of H₂O"}, "lowest_form_of_the_other_sort": {"it_is": "a whole molecule", "its_anions": [{"atom": "O", "its_metals_(and_how_many_O_each_has)": "In at 2.28 Å (7 O), In at 2.61 Å (6 O)", "Bader_charge_e": -1.3}], "hydrogen": [{"nearest_O_Å": 0.993, "next_O_Å": 1.73, "between_those_O_Å": 2.71, "nearest_O's_metals": "In at 2.28 Å (7 O), In at 2.61 Å (6 O)", "other_H_Å": 1.628, "Bader_charge_e": 0.62}, {"nearest_O_Å": 1.021, "next_O_Å": 1.5, "between_those_O_Å": 2.51, "nearest_O's_metals": "In at 2.28 Å (7 O), In at 2.61 Å (6 O)", "other_H_Å": 1.628, "Bader_charge_e": 0.63}], "from_the_chosen_site_Å": 2.51, "film's_change": {"furthest_move": "Zn by 0.58 Å", "move_over_0.5_Å": "1 Zn", "bonds_broken": "1 Zn–O", "bonds_made": "1 Zn–O"}, "atoms_within_3.5_Å_xyz": "O 0.00 0.00 0.00; H 0.70 -0.59 -0.39; H -0.84 -0.56 0.12; In 0.45 1.89 1.19; O -1.96 -1.55 0.15; In -1.00 1.27 -2.05; O -1.90 1.00 1.56; O 2.33 0.64 1.12; O 0.08 2.55 -0.78; O 2.02 -1.44 -1.10; O -0.54 -0.66 -2.65; O 1.25 -2.27 1.75; In -0.81 -2.75 1.45; In -1.35 -2.35 -1.75; In 3.11 0.34 -0.78; O 0.43 0.88 3.18; O -2.99 1.21 -1.04; O 2.18 0.95 -2.46; O -0.06 -3.40 -0.49; In -3.43 -0.16 0.56; Ga -1.40 0.35 3.18", "its_own_atoms'_wavenumbers_cm⁻¹": [3132, 2592, 1676, 1093, 954, 876, 415, 306, 210], "formation_energy_eV": {"r²SCAN": -0.35, "HSE06": -0.04, "DD-PBE0": -0.07, "HISS": -0.23, "HSE06, relaxed": -0.04}, "to_add_for_a_free_energy_eV": {"against": "0.01 bar of H₂O", "100 °C": 0.85}}}], "two_hydroxyls_over_the_whole_molecule_eV": {"r²SCAN": -0.96, "HSE06": -0.82, "DD-PBE0": -0.81, "HISS": -0.73, "HSE06, relaxed": -0.82}, "notes": ["At charge 0, the film doesn't go back once the defect is undone, but in r²SCAN stays 0.11 eV over where it began."], "note_on_the_runs": "A run of rough relaxations has up to four, with the time of all and the steps of the longest.", "run_times": ["rough r²SCAN relaxations of a search, in our DFT code, 47 runs (168 to 171 atoms): 77 to 2,320 s each on 4 vCPUs (AMD EPYC, Intel Xeon).", "relaxations with a learned potential, and not DFT (171 atoms): 7 s on one shared H100.", "r²SCAN relaxation and single point, in our DFT code, 5 runs (168 to 171 atoms): 183 to 575 s each on 8 vCPUs (AMD EPYC, Intel Xeon).", "single points in HSE06, DD-PBE0, HISS, with the search for lower states, in our DFT code, 2 runs (171 atoms): 44 to 50 s each on one H100.", "HSE06 relaxation and single point, in our DFT code, 2 runs (171 atoms): 28 to 33 s each on one H100.", "r²SCAN force constants by finite differences, in our DFT code, 3 runs (168 to 171 atoms): 196 to 2,496 s each on 8 vCPUs (AMD EPYC, Intel Xeon).", "the molecule H₂O in each method, with its modes, in our DFT code (3 atoms): 463 s on 8 vCPUs (Intel Xeon).", "rough r²SCAN relaxations of a search, in our DFT code (168 atoms): 72 s on 8 vCPUs (AMD EPYC).", "single points in HSE06, DD-PBE0, HISS, with the search for lower states, in our DFT code (168 atoms): 47 s on one H200.", "HSE06 relaxation and single point, in our DFT code (168 atoms): 25 s on one H200.", "single points in r²SCAN, HSE06, DD-PBE0, HISS, with the search for lower states, in our DFT code (168 atoms): 123 s on one H200.", "single points in HSE06, with the search for lower states, in our DFT code (168 atoms): 37 s on one H200."]}